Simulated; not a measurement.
{"formula": "Ba2Nb5O9", "space_group": "P4/mmm", "property": "vacancy", "of": {"defect": "Ba vacancy", "charge": 0}, "method": {"name": "r²SCAN supercell, relaxed in a fixed cell", "program": "dft", "known_error": "In 25 pure metals the vacancy's energy was 0.3 eV from the measured one on average and up to 1.1 eV off; no alloy or metallic compound was checked, and of magnetic compounds only two oxides, whose O vacancies were 0.3 and 0.9 eV too high."}, "notes": ["It is in a supercell of 80 atoms that repeats every 9.3 Å.", "In the compound the chemical potential of Ba is at most its element's, and wherever it is lower, the vacancy costs less by as much."], "values": {"formation_energy_with_its_atom_put_in_its_element_eV": 3.6, "the_same_with_no_atom_moved_eV": 4.38, "element_as": "bcc Ba (space group Im-3m)", "change_of_net_moment_muB": 0.0}, "structure": {"cell": {"a": 4.179, "c": 12.246}, "sites": [["Ba", "2g", 0, 0, 0.1682], ["Nb", "1c", 0.5, 0.5, 0], ["Nb", "2e", 0, 0.5, 0.5], ["Nb", "2h", 0.5, 0.5, 0.337], ["O", "1b", 0, 0, 0.5], ["O", "2f", 0, 0.5, 0], ["O", "2h", 0.5, 0.5, 0.1607], ["O", "4i", 0, 0.5, 0.3273]], "relaxed_in": "r²SCAN", "starting_structure": "a measured one from the Crystallography Open Database"}, "ground_state": {"method": "r²SCAN", "program": "dft", "energy_above_hull_meV_per_atom": 0, "magnetic_order": "none"}, "notes_on_the_results": {"notes": ["Relaxing moves the nearest atoms: 12 O by 0.06 Å outwards on average.", "A learned potential (PET-OMat) gave DFT its first guess, and found no other low minimum by pushing the atoms around this vacancy."]}, "run_times": {"this_property": ["The learned potential PET-OMat, relaxations of a supercell with a vacancy (79 atoms, 1 defect position): 38 s on 16 vCPUs (Intel Xeon).", "r²SCAN relaxation in a fixed cell, 2 runs (18 k-points): 6.4 min (80 atoms, 4 steps) and 9.5 min (79 atoms, 5 steps) on 16 vCPUs (AMD EPYC).", "r²SCAN single point, 5 runs: from 27 s (16 atoms, 720 k-points) to 9.2 min (79 atoms, 18 k-points, spin-polarised) on 16 vCPUs (AMD EPYC), summing to 24 min.", "r²SCAN single point (16 atoms, 90 k-points): 21 s on 4 vCPUs (AMD EPYC).", "Together these used 11 vCPU-hours.", "Its runs, timed or not, include those on the perfect crystal, but not any shared ones behind its element's energy."]}}